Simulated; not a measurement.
{"formula": "Mg2Ge", "space_group": "Fm-3m", "property": "point defect", "of": {"defect": "interstitial H"}, "method": {"name": "HSE06 supercell at one k-point, with the atoms held where r²SCAN left them after a search in PBEsol, and corrected for its size", "program": "VASP 6.6.1, with our DFT code for the band gap and the permittivities, our DFT code for the step to the valence-band top, and pydefect 0.10.1 for the correction", "known_error": "Hydrogen's levels were 0.09 eV from measured ones on average in eight semiconductors. Any check of this hybrid's levels against measurement, here or in the notes, used r²SCAN's step from the supercell's highest filled level to the valence-band top. None was repeated with the hybrid's own step, which is used here. That step is calculated in our DFT code, and is taken to be the same in VASP."}, "notes": ["Charges from +1 to −1 were calculated, in a supercell of 48 atoms whose images lie 11.0 Å apart. There, at one mean-value k-point, away from Γ, VASP relaxed nine defect structures with PBEsol, and then, with r²SCAN, the best at each charge that the defect held. A relaxation stops, often at its first step in the second functional, once it is predicted to gain under 4 meV more in the first or 8 meV in the second, and that gain is counted. One that runs out of steps may have up to 50 meV left. The size correction (after Kumagai and Oba) uses a static permittivity of 19.6.", "Only the nearest neighbours are listed, so longer bonds may be left out."], "caution": "The crystal's structure or ground state is in some doubt; see the notes after the results.", "values": {"host_band_gap_eV": 0.51, "stable_charges": [1, -1], "transition_levels": [{"charges": "+1/-1", "above_valence_band_eV": 0.3, "below_conduction_band_eV": 0.21}]}, "structure": {"cell": {"a": 6.367}, "sites": [["Mg", "8c", 0.25, 0.25, 0.25], ["Ge", "4a", 0, 0, 0]], "relaxed_in": "r²SCAN", "starting_structure": "a measured one from the Crystallography Open Database"}, "ground_state": {"method": "r²SCAN", "program": "our DFT code", "energy_above_hull_meV_per_atom": 0, "magnetic_order": "none"}, "notes_on_the_results": {"notes": ["VASP then ran HSE06 on three of the defect's structures and on the perfect cell, with the atoms held. Those are the states that were stable in r²SCAN or might become so, and the hybrid hasn't tested any other charge. The valence-band top is the perfect cell's highest level, moved by HSE06's own step from its k-point to the true top, and the gap of 0.5 eV is HSE06's by our DFT code. The step from the perfect cell's highest filled level to the valence-band top is 0.52 eV, by two HSE06 runs in our DFT code on r²SCAN's structures: the perfect supercell at its one k-point, and the crystal's own cell on a k-mesh. Having only one k-point shifts that level, usually downwards through the exact exchange, and counting the step from it cancels that error.", "As the Fermi level rises through the gap, the defect's charge goes from +1 to −1. (+1/−1) lies 0.30 eV above the valence-band top and 0.21 eV below the conduction-band bottom. It takes more than one electron at once (negative U), and there the charge 0 lies 0.20 eV higher by a hydrogen-like estimate.", "Counting from the valence-band top, the study from r²SCAN's energies, in the same gap, has (+1/−1) at 0.33 eV.", "At a charge of +1, it has 1 Ge at 1.64 Å. At a charge of −1, it has 8 Mg at 2.63 to 2.71 Å and 2 Ge at 3.21 Å.", "The remaining notes are on the crystal's structure and ground state.", "In r²SCAN, a gap as narrow as this crystal's is often half the real one, or less."]}, "run_times": {"this_property": ["Our DFT code, r²SCAN single point (3 atoms, 5×5×5 k-mesh): 3 s on 4 vCPUs (Intel Xeon).", "Our DFT code, HSE06 single point with band energies (3 atoms, 6×6×6 k-mesh, bands at 1 k-point): 9 s on 16 vCPUs (Intel Xeon).", "Our DFT code, r²SCAN single point with band energies (3 atoms, 7×7×7 k-mesh, bands at 4 k-points): 4 s on 4 vCPUs (Intel Xeon).", "Our DFT code, r²SCAN DFPT Γ-point phonons, permittivity and Born charges with their ground state (3 atoms, 6×6×6 k-mesh, 9×9×9 k-mesh for the density and further k-points of its own for the field's response): 27 s on 4 vCPUs (Intel Xeon).", "pydefect, finite-size charge corrections, 11 runs: 2 s each on 4 vCPUs (AMD EPYC), summing to 22 s.", "Our DFT code, HSE06 single point of the perfect supercell for the step to the valence-band top (48 atoms, 1 k-point): 12 s on 16 vCPUs (Intel Xeon).", "Our DFT code, HSE06 single point with band edges for the step to the valence-band top (3 atoms, 392 k-points): 8 s on 16 vCPUs (Intel Xeon).", "Its runs, timed or not, include those on the perfect crystal, and the semilocal search for the defect's structures."]}}